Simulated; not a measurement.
{"formula": "CaAg2BiSb", "space_group": "P4/nmm", "property": "electric field gradients and quadrupole couplings", "method": {"name": "r²SCAN+rVV10", "program": "dft", "known_error": "In our tests on 74 crystals, 83 quadrupole couplings of various elements lay typically 10% from the measured ones, and within 25% four times in five, though small ones can be far off."}, "notes": ["The gradients are for atoms at rest. Vzz is the tensor's principal value of largest size. A coupling is the size of eQVzz/h, for the isotope's tabulated quadrupole moment Q (Stone, IAEA, INDC(NDS)-0833, 2021, and for Bi arXiv:2503.19488). A site's number counts its element's sites in the structure's order. The gradients are calculated with harder PAW data than usual, which can change the gradients at elements other than Bi by about a tenth.", "Spin–orbit coupling is left out, which can move the gradients at and beside Bi and Sb. In our tests it moved some heavy elements' by next to nothing, and Bi's in Bi₂Se₃ by over half."], "caution": "Some of these results are doubtful; see the notes after them.", "structure": {"origin_choice": 2, "cell": {"a": 4.59, "c": 12.313}, "sites": [["Ca", "2c", 0.25, 0.25, 0.217], ["Ag", "2a", 0.75, 0.25, 0], ["Ag", "2c", 0.25, 0.25, 0.6502], ["Bi", "2b", 0.75, 0.25, 0.5], ["Sb", "2c", 0.25, 0.25, 0.864]], "relaxed_in": "r²SCAN+rVV10", "starting_structure": "a calculated one from the Open Quantum Materials Database"}, "values": {"sites": {"Ca": {"Vzz_1e21_V_per_m2": 1.36, "asymmetry": 0.0, "isotope": "43Ca", "quadrupole_coupling_size_MHz": 1.34, "highest_NQR_line_MHz": 0.288}, "Ag1": {"Vzz_1e21_V_per_m2": -2.63, "asymmetry": 0.0}, "Ag2": {"Vzz_1e21_V_per_m2": -7.72, "asymmetry": 0.0}, "Bi": {"Vzz_1e21_V_per_m2": -36.8, "asymmetry": 0.0, "Vzz_axis": "along c", "isotope": "209Bi", "quadrupole_coupling_size_MHz": 375, "highest_NQR_line_MHz": 62.5}, "Sb": {"Vzz_1e21_V_per_m2": 7.65, "asymmetry": 0.0, "isotope": "121Sb", "quadrupole_coupling_size_MHz": 100, "highest_NQR_line_MHz": 30.1}}}, "ground_state": {"method": "r²SCAN+rVV10", "program": "dft", "energy_above_hull_meV_per_atom": 122, "magnetic_order": "none"}, "notes_on_the_results": {"notes": ["By Löwdin's projections, Bi's p orbital along the axis of Vzz holds 1.41 electrons, and the two across it 1.06 each on average. These counts move charge from anions to cations, so they compare only between sites with like neighbours, and to about 0.03 electron. In our tests such counts followed large changes of a gradient, but not always those of about 10%.", "At Ca, Ag1, Ag2 and Sb, a coarser mesh of k-points may change the gradient by up to a quarter, or by 0.04 × 10²¹ V/m² where it is small."]}, "run_times": {"this_property": ["r²SCAN+rVV10 single point with electric field gradients, 2 runs (10 atoms, 800 eV cutoff): 44 s (726 k-points) and 94 s (1,568 k-points) on 16 vCPUs (Intel Xeon).", "r²SCAN+rVV10 single point (10 atoms, 324 k-points): 46 s on 4 vCPUs (Intel Xeon).", "Together these used 40 vCPU-minutes."]}}